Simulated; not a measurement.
{"subject": "AlN with S on 6.25% of the N sites (3.0×10²¹ cm⁻³)", "series": ["Dopants on 6.25% of the N sites of AlN (3.0×10²¹ cm⁻³)", "S on N in AlN"], "host": {"name": "AlN", "space_group": "P6_3mc", "conventional_vectors_ang": {"a": [3.107, 0.0, 0.0], "b": [-1.554, 2.691, 0.0], "c": [0.0, 0.0, 4.979]}, "about": "Its lattice was relaxed beforehand in our DFT code, with r²SCAN.", "conduction_edge_at": "Γ", "valence_edge_at": "Γ"}, "cell": {"about": "One neutral dopant in a periodic cell with the undoped lattice, so the dopants form an ordered array, all of them substitutional, with no pairs, clusters or compensating defects. It doesn't show whether so much can be dissolved, or how much of it would be active in a real sample. In particular, one neutral dopant can't form a negative DX centre by taking another's electron.", "formula": "Al16N15S", "nearest_dopants_apart_ang": 6.2, "vectors_ang": [[3.107, -5.382, 0.0], [-6.214, 0.0, 0.0], [0.0, 0.0, -9.958]]}, "structure": {"method": "r²SCAN in VASP 6.6.1 (our patched build), on a k-mesh of 4×4×4, shifted off Γ, with our own optimiser. PBEsol first relaxed 6 starts with no symmetry in a cell of 72 atoms: the dopant on its site, with its neighbours moved out or in, with a bond broken in either of two ways, and shaken. r²SCAN then relaxed the lowest few there, each with the symmetry that it nearly had, and the best once more with no symmetry and a bond stretched. The lowest, and up to three others that might be lower at this concentration, were then relaxed in this cell. A form with less symmetry is taken only if it's lower by about 0.03 eV. In r²SCAN, a dopant whose valence differs from the replaced atom's began with a moment, and unless one is given lost it, or was lower without it. A hybrid's own relaxation, which wasn't run, might trap a carrier that this leaves free.", "site": "N site, beside 4 Al", "point_group": "3m", "keeps_the_site's_symmetry": true, "dopant's_move_ang": 0.01, "bonds_ang": ["Al 2.218", "Al 2.218", "Al 2.218", "Al 2.237"], "moment_bohr_magnetons": 1.0, "the_replaced_atom's_bonds_ang": ["Al 1.888", "Al 1.888", "Al 1.888", "Al 1.900"], "atoms_near_the_dopant_ang": ["S 0.000 0.000 0.000", "Al 0.000 2.098 0.719", "Al 1.817 -1.049 0.719", "Al -1.817 -1.049 0.719", "Al 0.000 0.000 -2.237"]}, "lattice_strain": {"method": "r²SCAN in VASP 6.6.1 (our patched build): the doped cell's stress, less the undoped cell's and corrected for the plane waves' cutoff and the forces left on its atoms, over the host's stiffness. This is the strain that would free the cell, to first order, averaged over the dopant's orientations. It includes the free carriers' own effect. The bands below are at the undoped lattice, and the gap's further change is the undoped host's under this strain, in r²SCAN.", "known_error": "Against measured lattices, for 17 dopants in Si, Ge, diamond, GaAs, GaSb and two oxides, the median error in the strain over the dopants' density was 0.25 Å³, or 9%, with every sign right, which passed our check. In those oxides, Nb's in SrTiO₃ was 1% too large, and Sn's in In₂O₃ 37% too small. It has no layered host.", "mean_linear_strain_percent": 1.458, "by_axis_percent": {"across c": 1.22, "along c": 1.935}, "linear_strain_over_the_dopants'_density_ang3": 4.86, "gap's_further_change_eV": -0.363}, "bands": {"method": "Each method is a self-consistent run in VASP 6.6.1 (our patched build) on the structure above, with a Gaussian smearing of 0.08 eV and no spin–orbit coupling. Our own script unfolds its orbitals by projecting them on the host's Bloch states. A doped cell's band edge is where most of the weight of the host's edge state has gone, so the dopant's own states may lie in the gap beyond it. Where the dopant splits degenerate states, an edge or valley is the mean of those that fold onto one k-point of the cell. Changes are from the same cell with no dopant, and an edge's own shift is against the mean potential at the cores of the host's atoms beyond the dopant's neighbours. A share on an atom is that of the weight within all the atoms' spheres. Carriers count as free where over half of their orbital (or 35%, if that gives a whole number of them) lies on the host's few states nearest the edge, or nearly all on its nearest dozen, and the edge itself holds some. Two filled orbitals that share one such state evenly count as one. The plane waves reach 430 eV, with the PAW files Al_GW, N_GW and S_GW. Levels are from the doped cell's valence edge, and their ranges are over the k-points that were run. The dopant's own are the states with over a quarter of their weight on it, within the energies that were looked at. For these levels, an edge that isn't well defined is taken as the undoped cell's, aligned by the potential at the cores, or, in a cell with no free carriers or partly filled band, as its lowest empty level, if that is higher.", "known_error": "Which of a dopant's carriers are bound, and its own levels, weren't checked against measurements, and one dopant in a cell can't be a mixture of charge states. Mo on 6.25% of In₂O₃'s In sites has no free electrons here in HSE06, though measured Mo-doped films have 2 to 5×10²⁰ cm⁻³. In our tests on F in ZnO and Al in Si, a cutoff of 620 eV with finer grids moved the meta-GGAs' change of gap, Fermi level and mass by at most 1%. For Al in 54 atoms of Si, a finer k-mesh moved HSE06's by 3%, 1% and under 1%. The array's shape matters. For 147 dopants in two shapes of cell, scaled to one concentration, r²SCAN's change of gap differed by a median of 0.012 eV (28% of it), and for one in ten by over 0.04 eV, or more than its own size.", "HSE06, a screened hybrid": {"k_mesh": "3×3×3, through Γ", "spin": "It was started with a moment, and the array's moments are all parallel. An edge's level is the two spins' mean.", "outcome": "It gives no free carriers.", "moment_bohr_magnetons": {"cell": 1.0, "in_the_dopant's_sphere": 0.0, "in_its_neighbours'": 0.22}, "undoped_gap_eV": 5.584, "gap_change_eV": 0.015, "conduction_edge": {"shift_eV": -0.043, "weight_kept_percent": 54, "on_the_dopant_percent": 1.7, "split_in_the_minority_spin_between": [{"shift_eV": -0.431, "weight_percent": 54}, {"shift_eV": 0.596, "weight_percent": 35}], "minority_spin_over_majority_eV": -0.777}, "valence_edge": {"shift_eV": -0.058, "weight_kept_percent": 96, "on_the_dopant_percent": 7.2, "minority_spin_over_majority_eV": 0.032}, "gap_between_the_cell's_filled_and_empty_bands_at_the_k_points_run_eV": 1.454, "impurity_bands_in_the_gap": [{"spin": "majority", "range_at_its_few_k_points_eV": [2.92, 3.76], "on_the_dopant_percent": 1, "on_its_neighbours_percent": 38, "can_hold_electrons": 1}], "dopant's_own_levels": [{"shell": "p", "spin": "majority", "range_at_its_few_k_points_eV": [-0.11, 0.09], "on_the_dopant_percent": 29}, {"shell": "p", "spin": "minority", "range_at_its_few_k_points_eV": [-0.06, 0.14], "on_the_dopant_percent": 29}], "energies_looked_at_eV": [-1.0, 9.1], "notes": ["The cell's own gap is narrower than that between these edges, since other states lie between them.", "Its k-mesh is too coarse to give a wide band's mean level or filling, and may part one such band into several entries."]}, "r²SCAN, a meta-GGA": {"k_mesh": "6×6×6, shifted off Γ", "spin": "It was started with a moment, and the array's moments are all parallel. An edge's level is the two spins' mean.", "outcome": "It gives no free carriers.", "moment_bohr_magnetons": {"cell": 1.0, "in_the_dopant's_sphere": 0.0, "in_its_neighbours'": 0.22}, "undoped_gap_eV": 4.882, "conduction_edge": {"note": "It isn't well defined, since the dopant spreads its weight over levels that lie well apart.", "split_in_the_minority_spin_between": [{"shift_eV": -0.364, "weight_percent": 58}, {"shift_eV": 0.648, "weight_percent": 31}]}, "valence_edge": {"shift_eV": -0.058, "weight_kept_percent": 96, "on_the_dopant_percent": 6.5, "minority_spin_over_majority_eV": 0.028}, "gap_between_the_cell's_filled_and_empty_bands_at_the_k_points_run_eV": 1.064, "impurity_bands_in_the_gap": [{"spin": "majority", "mean_eV": 3.25, "range_eV": [2.7, 3.51], "filled_percent": 100, "on_the_dopant_percent": 1, "on_its_neighbours_percent": 37, "can_hold_electrons": 1}], "energies_looked_at_eV": [-1.0, 8.4]}, "TASK, a meta-GGA made for band gaps": {"k_mesh": "6×6×6, shifted off Γ", "spin": "It was started with a moment, and the array's moments are all parallel. An edge's level is the two spins' mean.", "outcome": "It gives no free carriers.", "moment_bohr_magnetons": {"cell": 1.0, "in_the_dopant's_sphere": 0.0, "in_its_neighbours'": 0.25}, "undoped_gap_eV": 5.876, "conduction_edge": {"note": "It isn't well defined, since the dopant spreads its weight over levels that lie well apart.", "split_in_the_minority_spin_between": [{"shift_eV": -0.6, "weight_percent": 46}, {"shift_eV": 0.589, "weight_percent": 42}]}, "valence_edge": {"shift_eV": -0.06, "weight_kept_percent": 96, "on_the_dopant_percent": 6.4, "minority_spin_over_majority_eV": 0.031}, "gap_between_the_cell's_filled_and_empty_bands_at_the_k_points_run_eV": 1.497, "impurity_bands_in_the_gap": [{"spin": "majority", "mean_eV": 3.58, "range_eV": [3.06, 3.84], "filled_percent": 100, "on_the_dopant_percent": 1, "on_its_neighbours_percent": 37, "can_hold_electrons": 1}], "energies_looked_at_eV": [-1.1, 9.4]}, "LAK, a meta-GGA made for gaps and bonding": {"k_mesh": "6×6×6, shifted off Γ", "spin": "It was started with a moment, and the array's moments are all parallel. An edge's level is the two spins' mean.", "outcome": "It gives no free carriers.", "moment_bohr_magnetons": {"cell": 1.0, "in_the_dopant's_sphere": 0.0, "in_its_neighbours'": 0.23}, "undoped_gap_eV": 5.365, "gap_change_eV": 0.006, "conduction_edge": {"shift_eV": -0.06, "weight_kept_percent": 51, "on_the_dopant_percent": 1.4, "split_in_the_minority_spin_between": [{"shift_eV": -0.467, "weight_percent": 51}, {"shift_eV": 0.598, "weight_percent": 37}], "minority_spin_over_majority_eV": -0.814}, "valence_edge": {"shift_eV": -0.066, "weight_kept_percent": 96, "on_the_dopant_percent": 6.1, "minority_spin_over_majority_eV": 0.026}, "gap_between_the_cell's_filled_and_empty_bands_at_the_k_points_run_eV": 1.377, "impurity_bands_in_the_gap": [{"spin": "majority", "mean_eV": 3.32, "range_eV": [2.79, 3.59], "filled_percent": 100, "on_the_dopant_percent": 1, "on_its_neighbours_percent": 38, "can_hold_electrons": 1}], "energies_looked_at_eV": [-1.1, 8.9], "notes": ["The cell's own gap is narrower than that between these edges, since other states lie between them."]}, "agreement": "The methods agree on the number of free carriers. At the undoped lattice the gap widens in HSE06, and changes by no more than 0.01 eV in LAK."}, "run_times": ["PBEsol relaxation of a doped cell in VASP, 6 runs (72 atoms): 145 to 376 s each on 8 vCPUs (AMD EPYC, Intel Xeon).", "r²SCAN relaxation of a doped cell in VASP, 3 runs (72 atoms): 565 to 2,093 s each on 32 vCPUs (AMD EPYC, Intel Xeon).", "r²SCAN relaxation of a doped cell in VASP, 2 runs (32 atoms): 549 to 638 s each on 16 vCPUs (AMD EPYC).", "r²SCAN stress of the doped cell in VASP (32 atoms): 420 s on 16 vCPUs (AMD EPYC).", "r²SCAN stress of the undoped cell in VASP (32 atoms): 405 s on 8 vCPUs (AMD EPYC).", "r²SCAN bands of the doped cell in VASP (32 atoms): 290 s on 16 vCPUs (AMD EPYC).", "r²SCAN bands of the undoped cell in VASP (32 atoms): 327 s on 16 vCPUs (AMD EPYC).", "TASK bands of the doped cell in VASP (32 atoms): 623 s on 16 vCPUs (Intel Xeon).", "TASK bands of the undoped cell in VASP (32 atoms): 179 s on 16 vCPUs (AMD EPYC).", "LAK bands of the doped cell in VASP (32 atoms): 532 s on 16 vCPUs (Intel Xeon).", "LAK bands of the undoped cell in VASP (32 atoms): 255 s on 16 vCPUs (AMD EPYC).", "HSE06 bands of the doped cell in VASP (32 atoms): 1,637 s on 32 vCPUs (AMD EPYC).", "HSE06 bands of the undoped cell in VASP (32 atoms): 705 s on 32 vCPUs (AMD EPYC)."]}